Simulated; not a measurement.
{"formula": "Cu3TaS4", "space_group": "P-43m", "property": "Pockels effect", "method": {"name": "r²SCAN perturbation theory for χ⁽²⁾, the Raman tensors, the Born charges and the vibrations at Γ, in a clamped cell at 0 K and at low optical frequency", "program": "The DFT code, with our own scripts for combining those by Veithen, Gonze and Ghosez's formula", "known_error": "In our tests on ten bulk crystals with gaps over 1.5 eV in r²SCAN, a main entry was typically 16% from the measured one and 0.6 to 1.3 times it, but three or four times off against films of AlN and GaN, and other entries were rougher."}, "notes": ["r is in Voigt's notation, with x, y and z along a, b and c. Symmetry gives the entries that aren't listed, and all change sign in the inverted crystal.", "Each largest value is over all polarisations of the light and directions of the field. The field's sense, which isn't given, is the one that makes r positive, and its parts' signs follow that.", "A field E changes the refractive index n by −n³rE/2.", "Copper's filled 3d levels lie too high in r²SCAN, which often makes the gap far too narrow, so the electrons' response may be several times too large.", "A direction in square brackets is a lattice vector's.", "The values leave out spin–orbit coupling.", "The remaining notes are on the crystal's structure and ground state.", "r²SCAN puts Cu's and Ag's filled d levels too high, so such a compound's gap is typically 0.6 to 1.1 eV too narrow, and can close."], "values": {"largest_r_pm_per_V": 0.77, "largest_n3r_pm_per_V": 10.8, "largest_n3r_over_the_permittivity_along_the_field_pm_per_V": 1.78, "of_the_largest_r": {"light_polarised": "along [111]", "field": "along [111]", "electrons_part_pm_per_V": 0.92, "ions_part_pm_per_V": -0.14, "clamped_permittivity_along_the_field": 6.1, "vibrations_that_give_most": [{"frequency_cm-1": 413, "part_pm_per_V": -0.06, "kinetic_energy": "81% on S and 17% on Ta"}, {"frequency_cm-1": 241, "part_pm_per_V": -0.05, "kinetic_energy": "79% on S and 19% on Cu"}, {"frequency_cm-1": 116, "part_pm_per_V": -0.03, "kinetic_energy": "70% on Cu and 28% on Ta"}]}, "r_pm_per_V": {"r41": 0.67}, "electrons_parts_pm_per_V": {"r41": 0.79}, "ions_parts_pm_per_V": {"r41": -0.12}, "refractive_index": 2.411}, "measured": ["Measured on TaCu3S4 (P-43m): refractive index 2.19 (film, at 852 nm, optical interference fringes).", "Measured on TaCu3S4 (P-43m): refractive index 2.45 (film, at 477 nm, optical interference fringes)."], "structure": {"cell": {"a": 5.493}, "sites": [["Cu", "3c", 0, 0.5, 0.5], ["Ta", "1b", 0.5, 0.5, 0.5], ["S", "4e", 0.2576, 0.2576, 0.2576]], "relaxed_in": "r²SCAN", "starting_structure": "a calculated one from the Materials Project"}, "ground_state": {"method": "r²SCAN", "program": "dft", "energy_above_hull_meV_per_atom": 0, "magnetic_order": "none"}, "notes_on_the_results": {"notes": ["The electrons' response keeps r²SCAN's own gap, which is about 2.3 eV on its k-mesh, though a mesh can miss the band edges. The cell is clamped, as above its acoustic resonances, so the part that a piezoelectric strain adds is left out.", "The product n³r is largest for about the same light and field as r.", "The ratio of n³r to the clamped permittivity along the field is largest for about the same light and field as r."]}, "run_times": {"this_property": ["r²SCAN DFPT Raman tensors and χ⁽²⁾ with their ground state (8 atoms, 5×5×5 k-mesh, further k-points of its own for the field's response): 22 s on 16 vCPUs (Intel Xeon).", "r²SCAN DFPT Γ-point phonons, permittivity and Born charges with their ground state (8 atoms, 5×5×5 k-mesh, further k-points of its own for the field's response): 19 s on 16 vCPUs (AMD EPYC).", "Together these used 11 vCPU-minutes."]}}